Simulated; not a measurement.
{"material": "amorphous Fe₇₉B₁₆C₅", "nominal_atomic_percent": {"B": 16.0, "C": 5.0, "Fe": 79.0}, "how_its_cells_were_made": "The learned potential PET-OMat-S 1.0 cooled 4 melts of about 100 atoms (starting temperature 2400 to 2600 K) at 67 to 73 K/ps, with its pressure corrected to DFT's, to 45% of their starting temperature, and then to 300 K in a few ps. VASP, in r²SCAN at one k-point, with collinear spin from a ferromagnetic start, then relaxed each glass's atoms and volume at 0 K. So fast a quench leaves more disorder than a real glass has, and the composition may really crystallise or unmix.", "cell": "Number 3 of 4. One cell's values scatter about the glass's.", "atoms_in_the_cell": {"B": 16, "C": 5, "Fe": 79}, "structure": {"method": "A learned potential's quench, relaxed in r²SCAN by VASP.", "cubic_cell_side_angstrom": 10.171, "positions_angstrom": {"B": [[0.73, 8.36, 0.16], [0.19, 1.1, 2.34], [7.94, 9.29, 3.83], [5.17, 3.46, 4.65], [3.55, 7.58, 1.68], [0.57, 6.91, 6.4], [4.1, 2.03, 1.57], [4.44, 5.46, 7.03], [3.27, 8.28, 3.33], [0.86, 5.99, 3.19], [9.88, 7.24, 3.17], [2.1, 7.87, 6.65], [0.54, 9.74, 5.09], [9.41, 6.03, 9.13], [7.01, 7.78, 1.17], [8.53, 4.52, 6.33]], "C": [[5.77, 8.15, 8.5], [1.8, 4.01, 6.46], [7.36, 1.02, 9.7], [7.52, 7.4, 6.08], [7.07, 0.65, 6.68]], "Fe": [[9.96, 6.55, 0.92], [0.2, 8.91, 6.95], [1.34, 7.77, 4.6], [5.39, 3.51, 0.93], [2.53, 9.42, 7.99], [5.87, 1.16, 0.77], [7.5, 3.07, 1.95], [6.7, 0.35, 4.8], [7.39, 8.86, 7.35], [5.6, 1.99, 5.97], [3.86, 7.75, 5.35], [6.5, 9.53, 2.33], [0.63, 0.17, 9.15], [8.88, 0.53, 5.65], [2.75, 8.67, 10.15], [4.46, 5.55, 1.62], [0.92, 2.37, 0.41], [8.31, 1.07, 3.04], [5.12, 7.58, 0.28], [2.02, 9.97, 3.44], [1.46, 4.61, 1.81], [2.94, 6.22, 3.37], [1.19, 7.12, 8.53], [1.51, 7.83, 2.09], [3.83, 7.32, 8.1], [6.24, 4.65, 3.19], [2.22, 2.06, 2.37], [9.88, 5.57, 4.96], [5.59, 1.91, 3.21], [7.88, 2.54, 6.96], [4.68, 9.65, 9.15], [7.36, 6.97, 9.33], [7.86, 7.34, 2.96], [9.71, 2.66, 8.61], [8.82, 6.63, 7.18], [1.29, 10.13, 1.19], [3.95, 9.89, 1.79], [0.89, 4.69, 9.6], [4.71, 3.13, 8.4], [4.76, 5.57, 4.84], [8.57, 0.56, 8.23], [0.6, 1.52, 4.36], [3.82, 3.72, 3.05], [1.96, 2.79, 8.09], [9.28, 8.3, 9.02], [2.51, 9.79, 5.72], [7.42, 5.82, 4.96], [5.08, 9.51, 6.65], [7.99, 3.26, 4.52], [5.31, 7.47, 2.85], [2.69, 6.26, 0.21], [6.02, 6.78, 7.09], [6.21, 4.35, 6.54], [6.37, 8.16, 4.82], [7.87, 4.8, 8.36], [1.64, 4.05, 4.31], [3.23, 1.85, 4.65], [7.18, 2.94, 9.51], [2.41, 5.9, 6.07], [3.62, 1.24, 7.22], [2.87, 5.0, 8.26], [3.16, 1.22, 9.91], [0.83, 1.06, 6.83], [8.9, 5.18, 2.79], [7.02, 9.32, 9.9], [9.06, 4.13, 0.47], [9.06, 8.87, 1.15], [4.53, 9.89, 4.16], [6.98, 5.62, 1.09], [8.9, 1.28, 0.67], [0.36, 4.99, 7.36], [9.08, 8.05, 5.12], [0.02, 3.17, 5.92], [9.92, 3.05, 2.67], [3.66, 3.7, 6.13], [3.13, 3.69, 0.25], [9.88, 9.39, 3.29], [6.1, 1.11, 8.27], [5.25, 5.32, 9.23]]}}, "density": {"method": "The volume that VASP's r²SCAN gave after the learned potential's quench.", "known_error": "Against 31 measured amorphous metals it was 3% high on average, and its root-mean-square error in a change was 9%.", "g_per_cm3": 7.33}}